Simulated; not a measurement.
{"formula": "La5Rh", "space_group": "C2/m", "property": "relaxed structure and formation energy", "method": {"name": "r²SCAN", "program": "dft", "known_error": "On alloys and other crystals with few anions or none in our tests, it missed measured formation enthalpies by 0.05 eV per atom and volumes by 1.5% on average. Its competing phases and elements may have used any of our builds. Put on one zero, their energies agreed within 0.13 meV per atom in nine of ten, but about one magnetic run in fifty ended in another state."}, "notes": ["A learned potential took the relaxation's first steps, and DFT finished it. No distortion of lower symmetry was looked for, except any that an order of spins or orbitals brings, so the crystal may be unstable against one.", "The hull is built from a list of measured and predicted phases of these elements, in the same method. Most of those were relaxed by a learned potential and then loosely by DFT, which in a few left the potential's cell as it was.", "In our tests the cohesive energies of 22 transition metals missed by 0.4 eV per atom on average, and a compound carries its elements' errors in proportion.", "The states at the Fermi level are averaged over about 0.1 eV.", "A label such as La1 counts that element's sites, in the structure's order.", "The formation energy is relative to double hcp La and fcc Rh.", "Our list of phases has no other structure of this formula, so none was compared."], "caution": "Some of these results are doubtful; see the notes after them.", "structure": {"cell": {"a": 12.493, "b": 3.915, "c": 8.648, "beta": 107.42}, "sites": [["La", "2a", 0, 0, 0], ["La", "4i", 0.3206, 0, 0.1809], ["La", "4i", 0.3818, 0, 0.6131], ["Rh", "2c", 0, 0, 0.5]], "relaxed_in": "r²SCAN", "before_relaxation": {"source": "a calculated one from the Alexandria database", "space_group": "C2/m", "cell": {"a": 12.368, "b": 3.898, "c": 8.541, "beta": 107}, "sites": [["La", "2a", 0, 0, 0], ["La", "4i", 0.322, 0, 0.1817], ["La", "4i", 0.3783, 0, 0.6181], ["Rh", "2c", 0, 0, 0.5]]}}, "values": {"formation_energy_eV_per_atom": -0.261, "energy_above_hull_meV_per_atom": 56, "cohesive_energy_eV_per_atom": 4.44, "band_gap_eV": 0.0, "states_at_fermi_level_per_eV_per_atom": 0.89, "unenhanced_sommerfeld_coefficient_mJ_per_K2_per_mol_of_atoms": 2.09, "density_g_per_cm3": 6.56, "volume_Å3_per_atom": 33.63, "magnetic_order": "antiferromagnetic", "kind_of_order_is_decided_in_this_method": true, "net_moment_μB_per_formula_unit": 0.0, "dimensions_of_bonding": 3, "is_polar": false, "nearest_neighbours_Å": {"La–Rh": 2.8, "La–La": 3.58}, "neighbours": {"La1": "12 La at 3.66 to 3.91 Å", "La2": "2 Rh at 3.57 Å and 11 La at 3.58 to 4.01 Å", "La3": "2 Rh at 2.80 Å (89° apart) and 11 La at 3.58 to 4.01 Å", "Rh": "8 La (4 at 2.80 and 4 at 3.57 Å)"}, "shortest_distances_of_other_pairs_Å": {"Rh–Rh": 3.91}, "lowest_mixture_of_other_formulas": [{"formula": "La7Rh3", "space_group": "P6_3mc", "share_of_atoms": 0.556, "formation_energy_eV_per_atom": -0.572, "structure_is_from": "the Materials Project"}, {"formula": "La", "share_of_atoms": 0.444}], "energy_above_that_mixture_meV_per_atom": 56}, "notes_on_the_results": {"notes": ["Only some starts reach its moments, and DFT often gives such a metal moments that the real one lacks, so this one's may not be real."]}, "run_times": {"relaxation_and_ground_state": ["The learned potential PET-MAD, first guess at the structure, which DFT may not use (6 atoms): 12 s on 4 vCPUs (AMD EPYC).", "r²SCAN single point, 17 runs (6 atoms): from 14 s (180 k-points, light settings) to 2.5 min (180 k-points, spin-polarised, light settings) on 4 vCPUs (Intel Xeon), summing to 16 min.", "r²SCAN single point, 11 runs (12 atoms, spin-polarised): from 26 s (90 k-points, light settings) to 3.6 min (96 k-points, light settings) on 16 vCPUs (Intel Xeon), summing to 13 min.", "r²SCAN relaxation, 2 runs (6 steps): 23 s (6 atoms, 225 k-points) and 92 s (12 atoms, 120 k-points, spin-polarised) on 16 vCPUs (Intel Xeon).", "r²SCAN single point with band energies (12 atoms, 225 k-points, bands at 168 k-points, spin-polarised): 2.4 min on 16 vCPUs (Intel Xeon).", "Together these used 5.7 vCPU-hours."]}}